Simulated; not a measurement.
{"formula": "TeO2", "space_group": "P2_12_12_1", "property": "surface energy and band edges", "of": {"face": "(0 1 0)", "termination": "Te, with O at 0.54 Å beneath it as cut"}, "method": {"name": "r²SCAN on a slab, with HSE06 for the band edges that are marked so", "program": "dft", "known_error": "In our tests on ten faces, ionisation energies were on average 0.4 eV off in HSE06 and 0.8 in r²SCAN, and up to 1.1 and 1.7 too low (MgO), and seven faces' affinities 0.3 and 0.4 eV off on average, and up to 0.9 and 1.2; the surface energy is untested."}, "notes": ["The cut breaks 5.1 Te–O (2.18 Å) bonds per nm², for the two new faces together.", "The slab is bare and stoichiometric. A learned potential (PET-OMat) chose its cut and starting positions, from which r²SCAN relaxed it, with its middle held. A reconstruction may have been missed.", "The remaining notes are on the crystal's structure and ground state.", "The gap in r²SCAN is typically 20 to 30% too narrow, by our tests.", "With spin–orbit coupling a gap in r²SCAN is usually too narrow, so it needn't be nearer the real one than the gap without."], "values": {"surface_energy_J_per_m2": 0.39, "ionisation_energy_eV": 5.92, "electron_affinity_eV": 2.43, "ionisation_energy_hse06_eV": 6.4, "electron_affinity_hse06_eV": 2.16, "gap_at_face_eV": 3.49, "tensile_surface_stress_averaged_over_directions_N_per_m": 0.3, "outer_atoms_move_out_from_slab_middle_A": {"Te": -0.17}}, "structure": {"cell": {"a": 4.433, "b": 4.882, "c": 8.785}, "sites": [["Te", "4a", 0.1184, 0.0321, 0.3975], ["O", "4a", 0.1712, 0.2464, 0.2246], ["O", "4a", 0.2252, 0.3572, 0.5397]], "relaxed_in": "r²SCAN", "starting_structure": "a measured one from the Crystallography Open Database", "slab": {"atoms": 60, "thickness_A": 24.4, "surface_cell": {"a": 4.43, "b": 8.79, "gamma": 90.0}}}, "ground_state": {"method": "r²SCAN", "program": "dft", "energy_above_hull_meV_per_atom": 0, "magnetic_order": "none"}, "notes_on_the_results": {"notes": ["The values leave out spin–orbit coupling, which takes the crystal's gap from 3.49 to 3.36 eV, and can move both band edges."]}, "run_times": {"this_property": ["The learned potential PET-OMat, first guess at the structure, which DFT may not use (12 atoms): 8 s on 4 vCPUs (Intel Xeon).", "The learned potential PET-OMat, screening and relaxations of candidate slabs, 3 runs (at most 128 atoms): from 67 s (1 face) to 13 min (14 faces) on 16 vCPUs (AMD EPYC), summing to 16 min.", "r²SCAN relaxation in a fixed cell, 8 runs (cell with vacuum): from 18 s (24 atoms, 16 k-points, 9 steps) to 48 s (60 atoms, 8 k-points, 8 steps) on 16 vCPUs (AMD EPYC), summing to 4.4 min.", "r²SCAN single point, 10 runs: from 8 s (12 atoms, 75 k-points) to 57 s (36 atoms, 10 k-points, cell with vacuum) on 4 vCPUs (AMD EPYC), summing to 3.8 min.", "r²SCAN single point, 5 runs (cell with vacuum): from 19 s (36 atoms, 25 k-points) to 28 s (60 atoms, 15 k-points) on 16 vCPUs (AMD EPYC), summing to 1.9 min.", "r²SCAN single point with band energies, 4 runs (cell with vacuum): from 50 s (36 atoms, 25 k-points, bands at 33 k-points) to 72 s (60 atoms, 15 k-points, bands at 26 k-points) on 16 vCPUs (AMD EPYC), summing to 4.0 min.", "r²SCAN single point with band energies, 2 runs (12 atoms, bands at 1 k-point): 6 s (32 k-points) and 8 s (75 k-points) on 4 vCPUs (AMD EPYC).", "HSE06 single point with band energies (12 atoms, 32 k-points, bands at 4 k-points): 17 s on 16 vCPUs (AMD EPYC 9R45).", "HSE06 single point, 4 runs (cell with vacuum): from 95 s (24 atoms, 9 k-points) to 6.8 min (36 atoms, 6 k-points) on 16 vCPUs (AMD EPYC), summing to 16 min.", "Together these used 12 vCPU-hours.", "These runs were for 4 cuts of its faces together."]}}